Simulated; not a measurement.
{"formula": "ScOs2", "space_group": "P6_3/mmc", "property": "Bader charges", "method": {"name": "r²SCAN, with Bader's analysis of the density", "program": "our DFT code", "known_error": "In our tests on over 100 crystals, our DFT code's and VASP's mean charges of an element differed by 0.01 e in the median, and by about 0.3 e at most, in perchlorates, where our DFT code's match a calculation with all the electrons."}, "notes": ["A Bader charge is not an oxidation state: in a salt it's usually smaller, and in an alloy it also counts how the atoms share the space.", "Our own script averages the atoms' charges, and gives any maximum of the density on a bond between two like atoms of a non-metal or metalloid to those atoms.", "Electrons between the atoms, as in an electride, count as an atom's unless the density has a maximum there.", "The values leave out spin–orbit coupling."], "caution": "The crystal's structure or ground state is in some doubt; see the notes after the results.", "structure": {"cell": {"a": 5.185, "c": 8.512}, "sites": [["Sc", "4f", "1/3", "2/3", 0.0671], ["Os", "2a", 0, 0, 0], ["Os", "6h", 0.8265, 0.653, 0.25]], "relaxed_in": "r²SCAN", "starting_structure": "a calculated one from the Materials Project"}, "values": {"mean_charges_e": {"Sc": 1.64, "Os": -0.82}, "mean_basin_volumes_Å3": {"Sc": 10.3, "Os": 19.6}}, "ground_state": {"method": "r²SCAN", "program": "our DFT code", "energy_above_hull_meV_per_atom": 0, "magnetic_order": "none"}, "notes_on_the_results": {"notes": ["The remaining notes are on the crystal's structure and ground state.", "Learned potentials relaxed some other structures of this formula and put them higher, and DFT didn't calculate them, so one may still be lower."]}, "run_times": {"this_property": ["Our DFT code, r²SCAN single point with Bader charges (12 atoms, 600 k-points): 32 s on 4 vCPUs (AMD EPYC)."]}}